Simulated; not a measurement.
{"reaction": "Pd(nacnac)2 → Pd(nacnac) + nacnac", "what": "Loss of nacnac from bis(N,N'-dimethyl-2,4-pentanediiminato)palladium as a radical, in the gas", "ligands": {"nacnac": "N,N'-dimethyl-2,4-pentanediiminato"}, "about": "Each species is calculated as one uncharged molecule in vacuum, in its lowest form found, whatever its form in a real solid, liquid or vapour. Molecules are chosen to fill series, and some have never been made.", "series": ["Loss of nacnac from M(nacnac)2 as a radical, in the gas", "Loss of X from PdX2 as a radical, in the gas"], "method": {"program": "The DFT code, in Gaussian basis sets, with all electrons and scalar relativity (X2C).", "structures": "Shapes, conformers and spins were searched with the learned potential OrbMol-v2. The lowest few of each spin were then relaxed in PBE0-D3(BJ), which also gave the harmonic vibrations. That used x2c-TZVPPall on C and H, and the energies' basis on other atoms.", "energies": "Single points on those structures, each with a search for lower electronic states, in x2c-TZVPPall (quadruple zeta from K on) with added diffuse functions, and with no counterpoise correction. Open shells are unrestricted, and so is a singlet where that lowers it. Each species has the spin that is lowest in ωB97M-V, which is the main method. ωB97M(2) is a double hybrid. Its second-order term can fail badly for a partly filled d shell, above all in the first row.", "thermal_terms": "An ideal gas at 1 bar, of rigid rotors with PBE0-D3(BJ)'s unscaled harmonic vibrations. The entropy of modes under about 100 cm⁻¹ is damped by Grimme's formula. Only one conformer counts, so entropies and free energies of floppy molecules are rough. All the methods share these terms, and the spin–orbit shift.", "charges_and_bond_orders": "Intrinsic charges and spin populations come from the DFT code's own form of intrinsic atomic orbitals, and bond orders are Wiberg–Mayer indices in similar orbitals.", "spin_orbit_coupling": "Its shift is that of self-consistent two-component PBE0, in a triple-zeta basis with spin–orbit core potentials on heavy atoms. A light degenerate radical has its first-order lowering instead, and a free F, Cl or Br atom has its hydride's shift plus that lowering (an atom's from the DFT code's built-in PBE atom)."}, "check_against_measurements": "This reaction counts as unchecked, as the check had too few cases like it. On 30 measured transition metals' bond enthalpies (nearly all to F, Cl or methyl, and none of them to Zr or Hf), ωB97M-V is off by a mean of 18 kJ/mol (4.8%), and passes the marks that were set beforehand.", "check_of_the_search": "Of 139 random reactions that were searched again, with 2.5 times the effort and other random starts, 0 of 263 species and 2 of 32 saddles came out over 4 kJ/mol lower. The largest fall in a barrier was 41 kJ/mol (13%). The reaction enthalpies moved by a mean of 0.1 kJ/mol (0.04%). That leaves out 1 whose repeat hadn't ended.", "products_less_reactants": {"enthalpy_at_298_K_kJ_per_mol": {"ωB97M-V": 296.0, "PBE0-D3(BJ)": 297.0, "r²SCAN-D4": 315.1, "ωB97M(2)": 335.2}, "agreement": "The 4 values agree on its sign. They span 39 kJ/mol, or 13% of ωB97M-V's.", "its_parts_kJ_per_mol": {"ωB97M-V electronic energy": 313.7, "spin–orbit shift": 0.1, "PBE0-D3(BJ) zero-point energy": -23.8, "heating to 298 K": 6.0}, "PBE0-D3(BJ)_entropy_at_298_K_J_per_mol_K": 269, "ωB97M-V_Gibbs_energy_at_1_bar_kJ_per_mol": {"298 K": 216, "500 K": 162, "700 K": 110}, "D3(BJ)_dispersion's_part_of_PBE0's_value_kJ_per_mol": 35.5}, "the_broken_bond_in_PBE0-D3(BJ)": {"ligand": "nacnac", "binds": "by 2 of its 2 possible donor atoms", "distances_Å": {"Pd–N": [2.04, 2.04]}, "sum_of_those_bonds'_orders": 0.86, "ligand's_intrinsic_charge_e": -0.38, "ligand's_Bader_charge_e": -0.4, "electronic_energy_to_part_the_unrelaxed_fragments_kJ_per_mol": 377, "their_relaxation_afterwards_kJ_per_mol": {"the rest": -15, "the ligand": -47}}, "ceilings_on_the_rate": {"method": "A rough ceiling, as no path was searched: the equilibrium constant, times the rate at which the two products would rejoin if every collision of hard spheres 5 Å across did so, and at most kT/h. A barrier to rejoining, a change of spin or the need to line up makes the real rate lower, perhaps by powers of ten. It's the forward rate alone, in the high-pressure limit, so a small molecule at a reactor's pressure can be far slower, and a surface far faster. The rates aren't checked against measurements, and an error of 10 kJ/mol changes one 8-fold at 300 °C. The methods share their entropies, whose error can be tenfold too, and isn't in the spread.", "200 °C": {"log10_of_the_rate_per_s": {"ωB97M-V": -9.0, "PBE0-D3(BJ)": -9.2, "r²SCAN-D4": -11.2, "ωB97M(2)": -13.4}, "spread_across_methods_in_powers_of_ten": 4.3, "in_ωB97M-V": {"set_by": "the products' parting", "ΔH_kJ_per_mol": 295, "log10_of_the_prefactor_of_exp(−ΔH/RT)_per_s": 23.6}}, "300 °C": {"log10_of_the_rate_per_s": {"ωB97M-V": -3.4, "PBE0-D3(BJ)": -3.5, "r²SCAN-D4": -5.2, "ωB97M(2)": -7.0}, "spread_across_methods_in_powers_of_ten": 3.6, "in_ωB97M-V": {"set_by": "the products' parting", "ΔH_kJ_per_mol": 295, "log10_of_the_prefactor_of_exp(−ΔH/RT)_per_s": 23.4}}, "400 °C": {"log10_of_the_rate_per_s": {"ωB97M-V": 0.5, "PBE0-D3(BJ)": 0.4, "r²SCAN-D4": -1.0, "ωB97M(2)": -2.5}, "spread_across_methods_in_powers_of_ten": 3.0, "in_ωB97M-V": {"set_by": "the products' parting", "ΔH_kJ_per_mol": 294, "log10_of_the_prefactor_of_exp(−ΔH/RT)_per_s": 23.3}}}, "species": [{"species": "Pd(nacnac)2", "name": "bis(N,N'-dimethyl-2,4-pentanediiminato)palladium", "formula": "C14H26N4Pd", "spin": "singlet", "spins_tried": ["singlet", "triplet"], "starts_relaxed": {"by the learned potential": 38, "by DFT, until clearly higher": 2}, "in_PBE0-D3(BJ)": {"bonds_to_the_centre": [{"ligand": "nacnac", "count": 2, "binds": "by 2 of its 2 possible donor atoms", "distances_Å": {"Pd–N": [2.04, 2.04]}, "sum_of_those_bonds'_orders": 0.86, "ligand's_intrinsic_charge_e": -0.38}], "angles_degrees": {"N–Pd–N": [92, 93, 155]}, "centre's_charge_e": {"intrinsic": 0.75, "Bader": 0.79}, "dipole_moment_D": 0.0, "highest_filled_level_eV": -4.6, "orbital_gap_eV": 3.95, "zero_point_energy_kJ_per_mol": 1026.9, "entropy_at_298_K_J_per_mol_K": 623, "strongest_harmonic_infrared_bands_[cm⁻¹,km/mol]": [[1429, 153], [1547, 716], [1584, 318], [1633, 454], [3013, 322]], "atoms_Å": "Pd 0.000 0.000 0.000; C -2.286 0.625 -3.686; C -1.241 0.142 -2.717; N -1.181 0.682 -1.518; C -2.283 1.545 -1.126; C -0.406 -0.877 -3.179; C 0.578 -1.575 -2.474; C 1.400 -2.545 -3.280; N 0.831 -1.434 -1.190; C 2.046 -2.052 -0.684; H -2.127 0.187 -4.669; H -2.272 1.712 -3.781; H -3.288 0.347 -3.350; H -2.302 2.490 -1.680; H -3.248 1.052 -1.280; H -2.204 1.773 -0.068; H -0.536 -1.161 -4.213; H 1.435 -3.529 -2.809; H 0.990 -2.652 -4.282; H 2.432 -2.197 -3.372; H 2.231 -1.707 0.328; H 1.993 -3.146 -0.670; H 2.914 -1.770 -1.287; C 0.588 -1.387 4.114; C 0.471 -0.489 2.912; N 0.409 -1.030 1.713; C 0.219 -2.469 1.646; C 0.420 0.881 3.176; C 0.211 1.928 2.275; C 0.323 3.317 2.845; N -0.056 1.781 0.994; C 0.009 2.972 0.164; H -0.329 -1.965 4.259; H 0.761 -0.800 5.013; H 1.403 -2.104 4.001; H 1.097 -3.032 1.983; H 0.004 -2.756 0.622; H -0.632 -2.785 2.257; H 0.556 1.168 4.209; H -0.544 3.926 2.585; H 0.411 3.278 3.928; H 1.205 3.830 2.452; H -0.045 2.686 -0.881; H -0.804 3.678 0.368; H 0.954 3.505 0.307"}}, {"species": "Pd(nacnac)", "name": "(N,N'-dimethyl-2,4-pentanediiminato)palladium", "formula": "C7H13N2Pd", "spin": "doublet", "⟨S²⟩_in_ωB97M-V": 0.753, "spins_tried": ["doublet", "quartet"], "starts_relaxed": {"by the learned potential": 30, "by DFT, until clearly higher": 2}, "in_PBE0-D3(BJ)": {"bonds_to_the_centre": [{"ligand": "nacnac", "count": 1, "binds": "by 2 of its 2 possible donor atoms", "distances_Å": {"Pd–N": [2.031, 2.031]}, "sum_of_those_bonds'_orders": 1.01, "ligand's_intrinsic_charge_e": -0.44}], "angles_degrees": {"N–Pd–N": [98]}, "centre's_charge_e": {"intrinsic": 0.44, "Bader": 0.42}, "centre's_intrinsic_spin_population": 0.68, "dipole_moment_D": 0.59, "highest_filled_level_eV": -4.91, "orbital_gap_eV": 3.53, "zero_point_energy_kJ_per_mol": 506.7, "entropy_at_298_K_J_per_mol_K": 457, "strongest_harmonic_infrared_bands_[cm⁻¹,km/mol]": [[1427, 208], [1544, 578], [1620, 188], [2998, 190], [3050, 100]], "atoms_Å": "Pd 0.000 0.000 0.000; C -2.265 3.036 2.103; C -1.620 2.191 1.036; N -0.887 1.162 1.410; C -0.719 0.867 2.813; C -1.859 2.581 -0.292; C -1.428 2.040 -1.515; C -1.901 2.749 -2.756; N -0.658 0.981 -1.652; C -0.286 0.525 -2.971; H -2.836 3.850 1.663; H -2.939 2.438 2.722; H -1.514 3.464 2.771; H -0.232 1.685 3.358; H -1.671 0.654 3.313; H -0.090 -0.016 2.925; H -2.488 3.454 -0.390; H -2.524 3.603 -2.504; H -1.056 3.103 -3.352; H -2.481 2.077 -3.394; H 0.345 -0.359 -2.884; H -1.156 0.246 -3.578; H 0.283 1.278 -3.529"}}, {"species": "nacnac", "name": "the neutral radical of the N,N'-dimethyl-2,4-pentanediiminato ligand", "formula": "C7H13N2", "smiles": "C[N]C(C)=CC(C)=NC", "spin": "doublet", "⟨S²⟩_in_ωB97M-V": 0.799}], "run_times": ["search over shapes, conformers and spins, with the learned potential OrbMol-v2, 3 runs (22 to 45 atoms): 84 to 590 s each on 4 vCPUs (AMD EPYC).", "PBE0-D3(BJ) relaxations and vibrations, in the DFT code (45 atoms): 673 s on 32 vCPUs (Intel Xeon).", "single points in four functionals, with PBE0's charges and bond orders, in the DFT code (45 atoms): 596 s on 32 vCPUs (AMD EPYC).", "PBE0-D3(BJ) relaxations and vibrations, in the DFT code, 2 runs (22 to 23 atoms): 94 to 925 s each on 8 vCPUs (AMD EPYC).", "single points in four functionals, with PBE0's charges and bond orders, in the DFT code, 2 runs (22 to 23 atoms): 58 to 772 s each on 8 vCPUs (AMD EPYC, Intel Xeon).", "PBE0 single points without and with spin–orbit coupling, in the DFT code (45 atoms): 141 s on 16 vCPUs (Intel Xeon).", "PBE0 single points without and with spin–orbit coupling, in the DFT code, 2 runs (22 to 23 atoms): 46 to 166 s each on 8 vCPUs (AMD EPYC).", "PBE0-D3(BJ) single points of the two unrelaxed fragments, in the DFT code (23 atoms): 28 s on 16 vCPUs (Intel Xeon)."]}